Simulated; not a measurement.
{"material": "amorphous Al₀.₇Hf₀.₃O₁.₂N₀.₃ on monolayer MoS₂", "family": "amorphous insulators on monolayer channels", "design": {"channel": "MoS2", "host": "Al", "guest": "Hf", "share": 0.3, "nitrogen": 0.2}, "what": "one periodic stack of amorphous Al₀.₇Hf₀.₃O₁.₂N₀.₃ and monolayer MoS₂, with two interfaces", "formula": "Al37Hf16Mo12H8N17O66S24", "method": "A stack is periodic, with one perfect trigonal prismatic sheet of 12 formula units between the two faces of a film of the insulator. The film was melted and quenched alone by the learned potential PET-MAD, with every mass set to 25 u, and four hydrogens on each face, which extra anions balance (two H₂O in an oxide). Restraints kept it within 21 Å, the anions apart, and each hydrogen on an anion near its face. That potential, with D3's dispersion, laid the sheet on the film and set the stack's height. Then r²SCAN+rVV10 relaxed its atoms for up to about eight steps at Γ, and r²SCAN at one other k-point lined up the sheet and the film's middle by the potentials at their atoms. The insulator's edges are medians over 6 cells of the glass alone, which PET-MAD quenched and r²SCAN relaxed. They are from PBE0 with 1/ε∞ of exact exchange, in one snapshot of PET-MAD's zero-point and 300 K vibrations. The sheet is cut from the 2H crystal, as r²SCAN+rVV10 relaxes that. Its edges are the free sheet's in HSE06, each moved as spin–orbit coupling moves r²SCAN's. The code is our DFT code, but for the crystal, the spin–orbit shifts and the glass's ε∞, which are VASP's.", "check_against_measurements": {"summary": "This method failed its check, against 20 barriers for holes by photoemission on MoS₂ and WS₂ of one or more layers. A change of insulator was 1.31 eV off (root mean square), where 0.5 was allowed and predicting no change gives 1.28. The values were 1.0 eV off, and the worst, one each of TiO₂ and ZnO, 2.5 eV. Three changes of channel on silica were 0.95 eV off, against 0.57. Six conduction edges by internal photoemission were from 0.4 eV too low to 1.4 eV too high. These figures are from before hydrogen was tethered to the anions in the melt. The channel's gap, which the barrier for electrons subtracts, is unchecked, as are the density, the permittivity and the bonds.", "properties": {}}, "caveats": ["The barriers rest on the dipoles of the film's faces, which the potential and the assumed amount of hydrogen set, and the standard errors leave that out. The potential feels no long-range field, and nothing keeps a film unpolarised. So a stack's barriers are for the film's middle, between faces whose own can differ by 2 eV. An insulator that is grown on a sheet may meet it quite differently, and its screening of the sheet's gap isn't included.", "A stack has a gap if r²SCAN gives it over 0.3 eV at its one k-point. The others are averaged in, and the mean is unsound if they are the majority.", "By our own rule, a cell is partly crystallised if its cations' strongest Bragg peak is over half a perfect crystal's. Glassy ones have 0.15 to 0.4 of it, and some lie between.", "The hybrid's gaps of these glasses can miss those of real films by about 2 eV either way. Silica's is 9.9 eV against a measured 8.9 (Afanas'ev and Stesmans, 2000).", "The quick quench leaves defects in some films, such as molecules of water, or silicon with under four anions."], "against_photoemission": "This very pair wasn't compared. In the check's Al₀.₇₁Hf₀.₂₉O₁.₆₅ on multilayer MoS₂, the barrier for holes is 0.25 eV below one group's measured value. Nitrogen moves the valence edge, and this design may miss by another amount.", "this_stack": {"electron_barrier_ev": 2.034, "hole_barrier_ev": 1.234, "r2scan_gap_at_one_k_point_ev": 1.369}, "mean_of_all_stacks": {"electron_barrier_ev": 2.07, "hole_barrier_ev": 1.207, "percent_with_a_gap": 100.0}, "partly_crystallised": false, "strongest_bragg_peak_of_the_cations": 0.184, "closest_pair_across_without_hydrogen": {"atoms": "S–O", "angstrom": 3.02}, "hydrogens_on_no_anion": 0, "oxygens_with_two_or_more_hydrogens": 0, "quench_ps": 14.1, "structure_from_learned_potential": {"lattice_angstrom": [[11.0, 0.0, 0.0], [-5.5, 9.526, 0.0], [0.0, 0.0, 24.836]], "sites_fractional": [["Mo", 0.1459, 0.6774, 0.0641], ["S", 0.812, 0.344, 0.0028], ["S", 0.8121, 0.3439, 0.1265], ["Mo", 0.3121, 0.0095, 0.0636], ["S", 0.9801, 0.6773, 0.0012], ["S", 0.9795, 0.6785, 0.1262], ["Mo", 0.145, 0.1761, 0.0638], ["S", 0.8121, 0.8435, 0.0011], ["S", 0.8132, 0.8447, 0.1262], ["Mo", 0.3126, 0.5112, 0.0644], ["S", 0.979, 0.1767, 0.0012], ["S", 0.9764, 0.1758, 0.1258], ["Mo", 0.4789, 0.8441, 0.0643], ["S", 0.1463, 0.5102, 0.002], ["S", 0.1452, 0.5104, 0.1271], ["Mo", 0.4793, 0.3432, 0.0641], ["S", 0.1461, 0.0102, 0.0008], ["S", 0.1458, 0.0105, 0.1256], ["Mo", 0.6456, 0.6779, 0.064], ["S", 0.312, 0.3436, 0.0019], ["S", 0.3131, 0.3442, 0.1263], ["Mo", 0.8111, 0.0096, 0.0635], ["S", 0.4783, 0.6779, 0.0018], ["S", 0.4796, 0.6783, 0.127], ["Mo", 0.6446, 0.1752, 0.0643], ["S", 0.3123, 0.8428, 0.0013], ["S", 0.3122, 0.8442, 0.1266], ["Mo", 0.8135, 0.5122, 0.0643], ["S", 0.4791, 0.1768, 0.0015], ["S", 0.4783, 0.1762, 0.1265], ["Mo", 0.9795, 0.8438, 0.0635], ["S", 0.6461, 0.5108, 0.0018], ["S", 0.6462, 0.5114, 0.1267], ["Mo", 0.9793, 0.3434, 0.0642], ["S", 0.6447, 0.0096, 0.0012], ["S", 0.6458, 0.01, 0.127], ["O", 0.2471, 0.9621, 0.7466], ["N", 0.2995, 0.4706, 0.6809], ["O", 0.0714, 0.5296, 0.4976], ["O", 0.1413, 0.2552, 0.847], ["N", 0.4236, 0.1609, 0.4039], ["O", 0.8734, 0.2131, 0.7958], ["O", 0.0276, 0.0939, 0.7416], ["O", 0.2493, 0.1103, 0.3106], ["Al", 0.3914, 0.6424, 0.6386], ["O", 0.5044, 0.5856, 0.6052], ["Al", 0.0927, 0.8344, 0.7817], ["Hf", 0.6647, 0.2322, 0.4008], ["Al", 0.6887, 0.0772, 0.3059], ["Al", 0.1648, 0.4807, 0.4366], ["N", 0.0154, 0.7065, 0.3625], ["O", 0.855, 0.2569, 0.8897], ["O", 0.4907, 0.684, 0.388], ["Al", 0.4076, 0.0109, 0.7962], ["O", 0.5134, 0.9999, 0.7358], ["Al", 0.4508, 0.427, 0.5634], ["O", 0.0155, 0.5154, 0.2968], ["O", 0.8612, 0.4719, 0.767], ["Al", 0.6671, 0.2848, 0.5929], ["N", 0.5596, 0.3018, 0.7262], ["O", 0.3253, 0.5911, 0.4738], ["Al", 0.9598, 0.8168, 0.3993], ["Al", 0.3231, 0.5386, 0.7516], ["Hf", 0.0369, 0.5609, 0.6032], ["Al", 0.9676, 0.2445, 0.3696], ["O", 0.8768, 0.2132, 0.4937], ["O", 0.3709, 0.8704, 0.3604], ["Hf", 0.751, 0.5654, 0.7614], ["Al", 0.9706, 0.1806, 0.2616], ["O", 0.0829, 0.3227, 0.3131], ["O", 0.6262, 0.4417, 0.8277], ["Al", 0.8301, 0.0031, 0.4115], ["O", 0.591, 0.5134, 0.4003], ["O", 0.183, 0.5924, 0.3793], ["Hf", 0.902, 0.8986, 0.7015], ["O", 0.1771, 0.1907, 0.496], ["O", 0.0946, 0.9596, 0.6508], ["Al", 0.9528, 0.5126, 0.3678], ["Al", 0.0333, 0.5392, 0.7468], ["O", 0.1305, 0.457, 0.7702], ["O", 0.2308, 0.8588, 0.5733], ["O", 0.3397, 0.8796, 0.8426], ["Hf", 0.9874, 0.1226, 0.5257], ["Hf", 0.2131, 0.1827, 0.7912], ["N", 0.7771, 0.1217, 0.3741], ["O", 0.719, 0.661, 0.5344], ["Al", 0.4035, 0.9849, 0.4204], ["Al", 0.8324, 0.3771, 0.2723], ["O", 0.3351, 0.6359, 0.2896], ["N", 0.7458, 0.3787, 0.4659], ["Al", 0.5646, 0.8955, 0.6936], ["O", 0.5623, 0.1324, 0.3194], ["O", 0.6227, 0.8866, 0.3054], ["O", 0.7892, 0.0612, 0.5819], ["O", 0.1274, 0.6943, 0.786], ["O", 0.4672, 0.8476, 0.6345], ["O", 0.0518, 0.5591, 0.6782], ["N", 0.5918, 0.4005, 0.6015], ["O", 0.0151, 0.1405, 0.4072], ["Al", 0.8638, 0.2207, 0.6184], ["O", 0.2597, 0.3898, 0.4112], ["Al", 0.1002, 0.0288, 0.2685], ["O", 0.3848, 0.6662, 0.8086], ["O", 0.827, 0.8577, 0.3784], ["O", 0.6756, 0.9535, 0.8474], ["Hf", 0.9444, 0.6758, 0.2764], ["N", 0.8639, 0.3747, 0.579], ["Al", 0.7319, 0.1302, 0.8424], ["N", 0.7957, 0.9488, 0.4828], ["O", 0.3738, 0.4168, 0.7826], ["Hf", 0.6667, 0.0236, 0.516], ["O", 0.834, 0.5082, 0.2318], ["N", 0.9265, 0.0062, 0.2847], ["O", 0.9924, 0.9307, 0.5439], ["O", 0.3167, 0.3022, 0.6058], ["N", 0.7374, 0.9448, 0.7275], ["O", 0.2458, 0.6143, 0.5904], ["O", 0.1131, 0.9654, 0.4179], ["Al", 0.0751, 0.8687, 0.5881], ["N", 0.0783, 0.8594, 0.242], ["Hf", 0.2183, 0.1698, 0.4215], ["Hf", 0.4726, 0.3881, 0.6749], ["O", 0.2754, 0.2072, 0.7037], ["O", 0.6989, 0.1997, 0.652], ["Al", 0.772, 0.8536, 0.3099], ["O", 0.4461, 0.5058, 0.897], ["Al", 0.5581, 0.1532, 0.6946], ["Al", 0.8424, 0.8205, 0.5045], ["Hf", 0.6855, 0.5223, 0.4696], ["Al", 0.5559, 0.2779, 0.7992], ["N", 0.8199, 0.2094, 0.2591], ["Al", 0.421, 0.1659, 0.3287], ["Al", 0.5049, 0.5041, 0.8341], ["O", 0.6554, 0.5731, 0.693], ["O", 0.8669, 0.7149, 0.4558], ["O", 0.9469, 0.684, 0.598], ["Al", 0.4224, 0.9588, 0.5927], ["Al", 0.2519, 0.6992, 0.8357], ["O", 0.6443, 0.6653, 0.805], ["Al", 0.1749, 0.5122, 0.3117], ["O", 0.9817, 0.3876, 0.4081], ["Al", 0.2572, 0.0409, 0.6843], ["N", 0.1005, 0.966, 0.8337], ["O", 0.2598, 0.8282, 0.4515], ["Hf", 0.1593, 0.2793, 0.6565], ["O", 0.5644, 0.1186, 0.5604], ["N", 0.7666, 0.4133, 0.3435], ["O", 0.4715, 0.7155, 0.7154], ["O", 0.0468, 0.2584, 0.5884], ["O", 0.8036, 0.8232, 0.6347], ["O", 0.5909, 0.1491, 0.8231], ["Al", 0.1972, 0.7595, 0.3843], ["Al", 0.4326, 0.5375, 0.4294], ["O", 0.4789, 0.4604, 0.4932], ["Al", 0.8819, 0.1298, 0.7387], ["Al", 0.8932, 0.38, 0.5022], ["Hf", 0.7275, 0.6294, 0.6125], ["Al", 0.654, 0.4972, 0.3361], ["O", 0.376, 0.1618, 0.8141], ["Hf", 0.2796, 0.7148, 0.5149], ["O", 0.5713, 0.0468, 0.4477], ["Hf", 0.0471, 0.3637, 0.8443], ["O", 0.1444, 0.5507, 0.8748], ["O", 0.1218, 0.1839, 0.2275], ["O", 0.4677, 0.8653, 0.5344], ["Al", 0.452, 0.7618, 0.3357], ["Hf", 0.5961, 0.81, 0.7932], ["O", 0.9515, 0.2334, 0.6808], ["O", 0.4997, 0.354, 0.3045], ["O", 0.4054, 0.0645, 0.649], ["N", 0.9196, 0.7642, 0.7499], ["N", 0.7441, 0.6686, 0.2943], ["H", 0.4235, 0.3679, 0.2935], ["H", 0.1539, 0.8676, 0.2164], ["H", 0.7006, 0.6367, 0.2567], ["H", 0.2001, 0.2548, 0.2073], ["H", 0.8364, 0.2809, 0.9253], ["H", 0.1621, 0.9782, 0.8662], ["H", 0.5021, 0.5034, 0.9261], ["H", 0.0055, 0.9428, 0.849]]}, "structure_after_r2scan": {"lattice_angstrom": [[11.0, 0.0, 0.0], [-5.5, 9.526, 0.0], [0.0, 0.0, 24.836]], "sites_fractional": [["Mo", 0.1243, 0.6803, 0.0645], ["S", 0.7915, 0.3472, 0.0023], ["S", 0.7907, 0.3466, 0.1273], ["Mo", 0.2912, 0.0138, 0.0639], ["S", 0.9586, 0.6805, 0.0012], ["S", 0.9579, 0.6814, 0.127], ["Mo", 0.1249, 0.1805, 0.0643], ["S", 0.7907, 0.8472, 0.0014], ["S", 0.7919, 0.8471, 0.1275], ["Mo", 0.2918, 0.5148, 0.0646], ["S", 0.9584, 0.1803, 0.0019], ["S", 0.9576, 0.1797, 0.1272], ["Mo", 0.4582, 0.8475, 0.0645], ["S", 0.1245, 0.5133, 0.0022], ["S", 0.1247, 0.514, 0.128], ["Mo", 0.4587, 0.3472, 0.0644], ["S", 0.1248, 0.0142, 0.0009], ["S", 0.1246, 0.0136, 0.1264], ["Mo", 0.6244, 0.681, 0.0645], ["S", 0.2911, 0.3474, 0.0017], ["S", 0.2929, 0.3482, 0.1268], ["Mo", 0.7909, 0.0136, 0.0645], ["S", 0.4577, 0.6813, 0.0016], ["S", 0.4584, 0.6813, 0.1277], ["Mo", 0.6243, 0.1797, 0.0645], ["S", 0.291, 0.8463, 0.0013], ["S", 0.2913, 0.8476, 0.1272], ["Mo", 0.7923, 0.5145, 0.0646], ["S", 0.4584, 0.1807, 0.0013], ["S", 0.4575, 0.1799, 0.1273], ["Mo", 0.9582, 0.8472, 0.0639], ["S", 0.6257, 0.5145, 0.0022], ["S", 0.6254, 0.5143, 0.1276], ["Mo", 0.9581, 0.3469, 0.065], ["S", 0.6247, 0.0137, 0.0014], ["S", 0.6247, 0.0138, 0.1277], ["O", 0.2513, 0.9614, 0.7462], ["N", 0.3023, 0.469, 0.6802], ["O", 0.0773, 0.5286, 0.4974], ["O", 0.1463, 0.2543, 0.8463], ["N", 0.4305, 0.1606, 0.4039], ["O", 0.8781, 0.2112, 0.7955], ["O", 0.0326, 0.0917, 0.7424], ["O", 0.2566, 0.1112, 0.3095], ["Al", 0.3954, 0.6408, 0.6382], ["O", 0.5093, 0.584, 0.6053], ["Al", 0.0977, 0.8317, 0.7807], ["Hf", 0.6723, 0.2316, 0.4009], ["Al", 0.6945, 0.0767, 0.3056], ["Al", 0.1703, 0.4819, 0.4372], ["N", 0.0215, 0.7076, 0.3619], ["O", 0.8573, 0.2584, 0.8895], ["O", 0.4974, 0.6856, 0.3889], ["Al", 0.4132, 0.0096, 0.7962], ["O", 0.5178, 0.9985, 0.7357], ["Al", 0.4567, 0.4258, 0.5633], ["O", 0.0223, 0.5161, 0.2968], ["O", 0.8652, 0.471, 0.7692], ["Al", 0.6724, 0.2832, 0.5923], ["N", 0.5646, 0.3005, 0.7263], ["O", 0.3322, 0.5922, 0.4739], ["Al", 0.9663, 0.8175, 0.3992], ["Al", 0.3266, 0.5363, 0.7509], ["Hf", 0.0416, 0.5591, 0.6026], ["Al", 0.9737, 0.2443, 0.3707], ["O", 0.881, 0.212, 0.4931], ["O", 0.3774, 0.8693, 0.3602], ["Hf", 0.7545, 0.5641, 0.7618], ["Al", 0.9761, 0.18, 0.2621], ["O", 0.0883, 0.3218, 0.3139], ["O", 0.6287, 0.4402, 0.8284], ["Al", 0.8341, 0.001, 0.4112], ["O", 0.597, 0.5125, 0.3999], ["O", 0.1869, 0.5927, 0.3796], ["Hf", 0.9083, 0.8981, 0.7009], ["O", 0.1859, 0.1892, 0.497], ["O", 0.0999, 0.9594, 0.6503], ["Al", 0.9591, 0.5137, 0.368], ["Al", 0.035, 0.5349, 0.7467], ["O", 0.1335, 0.4539, 0.7699], ["O", 0.2365, 0.8595, 0.573], ["O", 0.3443, 0.8767, 0.8421], ["Hf", 0.9923, 0.1216, 0.5243], ["Hf", 0.2175, 0.1796, 0.791], ["N", 0.7828, 0.1209, 0.374], ["O", 0.7241, 0.6586, 0.5346], ["Al", 0.4101, 0.985, 0.4203], ["Al", 0.8384, 0.3763, 0.2722], ["O", 0.3417, 0.6334, 0.2904], ["N", 0.7509, 0.378, 0.4657], ["Al", 0.5689, 0.8936, 0.6936], ["O", 0.5686, 0.1321, 0.3191], ["O", 0.6286, 0.8859, 0.3051], ["O", 0.7967, 0.0596, 0.5811], ["O", 0.1335, 0.6923, 0.7844], ["O", 0.4715, 0.8469, 0.6346], ["O", 0.0496, 0.5516, 0.6777], ["N", 0.5975, 0.3994, 0.6013], ["O", 0.0194, 0.1406, 0.4099], ["Al", 0.87, 0.2186, 0.6179], ["O", 0.2646, 0.3904, 0.4117], ["Al", 0.1063, 0.029, 0.2683], ["O", 0.3881, 0.6621, 0.8084], ["O", 0.8343, 0.8582, 0.3775], ["O", 0.6801, 0.953, 0.8472], ["Hf", 0.9515, 0.6749, 0.2761], ["N", 0.8694, 0.3729, 0.5785], ["Al", 0.7369, 0.13, 0.8421], ["N", 0.7989, 0.9447, 0.4822], ["O", 0.38, 0.4159, 0.7813], ["Hf", 0.672, 0.0207, 0.5158], ["O", 0.8424, 0.5081, 0.2311], ["N", 0.9322, 0.0051, 0.2839], ["O", 0.9968, 0.929, 0.5436], ["O", 0.3232, 0.3017, 0.6061], ["N", 0.7413, 0.9421, 0.7276], ["O", 0.2511, 0.6147, 0.5907], ["O", 0.1183, 0.9665, 0.4183], ["Al", 0.08, 0.8676, 0.5878], ["N", 0.0855, 0.8596, 0.2423], ["Hf", 0.2249, 0.17, 0.4222], ["Hf", 0.4771, 0.3861, 0.6749], ["O", 0.2796, 0.2055, 0.7037], ["O", 0.7045, 0.1974, 0.6515], ["Al", 0.778, 0.8524, 0.3091], ["O", 0.4479, 0.5082, 0.8959], ["Al", 0.5647, 0.1526, 0.6945], ["Al", 0.8468, 0.8175, 0.5046], ["Hf", 0.6907, 0.5213, 0.4692], ["Al", 0.56, 0.2772, 0.7996], ["N", 0.8259, 0.2087, 0.2588], ["Al", 0.4273, 0.1655, 0.3286], ["Al", 0.5089, 0.5047, 0.8334], ["O", 0.6594, 0.5703, 0.6931], ["O", 0.8721, 0.7135, 0.4553], ["O", 0.9527, 0.683, 0.598], ["Al", 0.428, 0.9584, 0.5925], ["Al", 0.2561, 0.6965, 0.835], ["O", 0.6488, 0.6651, 0.8044], ["Al", 0.1803, 0.5114, 0.3125], ["O", 0.9865, 0.3878, 0.4083], ["Al", 0.2626, 0.0402, 0.6838], ["N", 0.1042, 0.9618, 0.8334], ["O", 0.2659, 0.8289, 0.4513], ["Hf", 0.1645, 0.2777, 0.6556], ["O", 0.5697, 0.1167, 0.5601], ["N", 0.7741, 0.4138, 0.3429], ["O", 0.475, 0.7135, 0.7155], ["O", 0.0528, 0.2573, 0.5873], ["O", 0.8077, 0.8215, 0.6348], ["O", 0.5955, 0.1485, 0.8231], ["Al", 0.2034, 0.7609, 0.384], ["Al", 0.4389, 0.5381, 0.4299], ["O", 0.484, 0.46, 0.493], ["Al", 0.8868, 0.1271, 0.7386], ["Al", 0.8985, 0.3788, 0.5018], ["Hf", 0.732, 0.6282, 0.6128], ["Al", 0.6609, 0.497, 0.3358], ["O", 0.3802, 0.159, 0.8142], ["Hf", 0.2855, 0.7153, 0.5147], ["O", 0.5778, 0.0459, 0.4476], ["Hf", 0.0513, 0.3619, 0.8439], ["O", 0.1468, 0.5491, 0.8742], ["O", 0.1277, 0.1858, 0.2272], ["O", 0.4736, 0.8631, 0.5345], ["Al", 0.459, 0.7618, 0.3359], ["Hf", 0.5987, 0.8089, 0.7932], ["O", 0.956, 0.2285, 0.6803], ["O", 0.5072, 0.3537, 0.3041], ["O", 0.4117, 0.0655, 0.6489], ["N", 0.9245, 0.7618, 0.7484], ["N", 0.7499, 0.6678, 0.2938], ["H", 0.4312, 0.3685, 0.2934], ["H", 0.1638, 0.8692, 0.2176], ["H", 0.7058, 0.635, 0.2563], ["H", 0.2144, 0.2662, 0.216], ["H", 0.8353, 0.2894, 0.9228], ["H", 0.1649, 0.9732, 0.8661], ["H", 0.502, 0.5043, 0.9255], ["H", 0.0089, 0.9393, 0.8481]]}, "definitions": "The barrier for holes is the channel's valence edge less the insulator's, and that for electrons is the insulator's conduction edge less the channel's. By our own rule, the glass's valence edge passes over one filled level for every 20 anions, which in oxides usually puts it 0.2 to 0.7 eV under the highest, and with nitrogen can put it further. Its conduction edge passes over up to as many empty levels that are spread over fewer than ten atoms.", "run_times": ["r²SCAN and HSE06 on the channel in our DFT code, 2 runs (3 to 12 atoms): 8 to 30 s each on 16 vCPUs (AMD EPYC, Intel Xeon).", "melt, quench and vibrations of the glass with PET-MAD, 6 runs (115 atoms): 2,195 to 2,621 s each on 4 vCPUs (AMD EPYC).", "r²SCAN relaxation of the glass in our DFT code, 6 runs (115 atoms): 187 to 512 s each on 16 vCPUs (AMD EPYC, Intel Xeon).", "levels of the glass in our DFT code, once with HSE06 and twice with dielectric-dependent PBE0, 6 runs (115 atoms): 289 to 539 s each on 16 vCPUs (AMD EPYC).", "melt and quench of the film with PET-MAD, 16 runs (144 atoms): 1,880 to 2,794 s each on 4 vCPUs (AMD EPYC).", "relaxation of the sheet on the film with PET-MAD and D3, 16 runs (180 atoms): 492 to 664 s each on 4 vCPUs (AMD EPYC).", "r²SCAN+rVV10 relaxation of the stack in our DFT code, 16 runs (180 atoms): 69 to 248 s each on 16 vCPUs (AMD EPYC, Intel Xeon)."]}